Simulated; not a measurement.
{"formula": "KNaS", "space_group": "Pnma", "property": "effective masses", "method": {"name": "r²SCAN without spin–orbit coupling or phonons, as the bare bands' conductivity masses, averaged over each edge's carriers at 300 K", "program": "The DFT code and BoltzTraP2 26.3.1", "known_error": "We have no test on bands as narrow as its holes', whose masses depend strongly on the functional, and whose real carriers often hop as small polarons, while in our tests the electrons' masses of 12 semiconductors were 8% off HSE06's."}, "notes": ["A carrier's mass is the harmonic mean over directions.", "The distance to the next band is the least at one k-point, among the states within 0.1 eV of the edge.", "The remaining notes are on the crystal's structure and ground state.", "The gap in r²SCAN is typically 20 to 30% too narrow, by our tests."], "values": {"electron_mass_mₑ": 0.32, "electron_masses_by_direction_mₑ": {"along c": 0.31, "along a": 0.32, "along b": 0.34}, "electron_density_of_states_mass_mₑ": 0.32, "effective_density_of_conduction_states_at_300_K_per_cm3": 4.4e+18, "conduction_bottom_at": "Γ", "distance_to_the_next_conduction_band_eV": 1.38, "hole_mass_mₑ": 3.2, "hole_masses_by_direction_mₑ": {"along a": 2.5, "along c": 3.8, "along b": 3.9}, "hole_density_of_states_mass_mₑ": 3.7, "effective_density_of_valence_states_at_300_K_per_cm3": 1.8e+20, "valence_top_at": "Γ", "distance_to_the_next_valence_band_eV": 0.0}, "structure": {"cell": {"a": 7.783, "b": 4.632, "c": 8.297}, "sites": [["K", "4c", 0.0121, 0.25, 0.1845], ["Na", "4c", 0.146, 0.25, 0.5757], ["S", "4c", 0.282, 0.25, 0.8953]], "relaxed_in": "r²SCAN", "starting_structure": "a calculated one from the Materials Project"}, "ground_state": {"method": "r²SCAN", "program": "dft", "energy_above_hull_meV_per_atom": 0, "magnetic_order": "none"}, "run_times": {"this_property": ["r²SCAN single point with band energies, 3 runs (12 atoms, 45 k-points): from 5 s (bands at 1 k-point) to 8 s (bands at 49 k-points) on 4 vCPUs (AMD EPYC), summing to 21 s.", "r²SCAN single point with band energies, 4 runs (12 atoms, 45 k-points): from 7 s (bands at 156 k-points) to 12 s (bands at 320 k-points) on 16 vCPUs (AMD EPYC), summing to 39 s.", "BoltzTraP2, band interpolation and Boltzmann transport (12 atoms, 9 bands, 363 irreducible k-points): 17 s on 4 vCPUs (Intel Xeon).", "Together these used 13 vCPU-minutes."]}}